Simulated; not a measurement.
{"property": "binding energies and charge levels of a defect pair", "host": "zinc-blende GaAs", "formula": "GaAs", "space_group": "F-43m", "defect": "Be on a site of Ga next to Zn on a site of Ga", "symbol": "Be_Ga–Zn_Ga", "method": "The defects' values and the gaps are calculated by DFT, and not measured. The main ones are the hybrid HSE06's, with r²SCAN's beside them where those were obtained. The program is the DFT code, a plane-wave PAW code, at 420 eV, with one mean-value k-point in each supercell. In every functional the cell is held at r²SCAN's lattice, and the host's sites and the distances between them are r²SCAN's. At each charge r²SCAN relaxed many starts in the small cell (sites, bonds made or broken, spins and random moves), and the best of those in the main cell. HSE06 then relaxed the best few at the charges that might be stable, with further starts where a carrier might settle on one atom. In the main cell the lowest states' energies add r²SCAN's change from that k-point to a 2×2×2 mesh. Charged cells have Kumagai and Oba's correction (Phys. Rev. B 89, 195205), by our own code, with the static permittivity. Band edges are the perfect crystal's in the same functional, a hybrid's from a coarse mesh plus r²SCAN's change to a fine one, and they aren't shifted to the measured gap. As a check of the size, r²SCAN's lowest structures were relaxed again in the large cell. There is no spin–orbit coupling, dispersion term or vibrational energy. Each run's spin is collinear and fixed. Open shells with no net spin were tried only on dangling bonds in a covalent crystal, or where some moments had turned over by themselves. Holes on separate anions were mostly tried only with parallel spins, so their net spin is undecided.", "known_error": "Against 60 measured levels of pairs, most of them in Si and none a deep one in an oxide, this method's HSE06 missed by 0.09 eV on average and by at most 0.42, so close levels or spins may be in the wrong order, and 14 of the 60 came out metastable or at or beyond a band's edge. Against 18 measured binding energies HSE06 missed by 0.21 eV on average and by at most 0.74, nearly always binding too strongly. Other functionals' values weren't checked against measurements. Levels in wide-gap oxides and nitrides are probably less sure, since they move with the share of exact exchange. The large cell moved about 95% of r²SCAN's levels and bindings by 0.09 eV or less, though it tends to move a layered host's further. Searching 61 defects again, with three times the random moves, found a lower state in HSE06 for 5 of them, by 0.2 to 0.5 eV, and at 7 of 183 stable charges.", "definitions": "The two parts are nearest neighbours of their kinds of site, and an interstitial lies beside its partner or on an atom beside it. A binding energy is the separate parts' energy less the pair's, so it's positive where they attract. At a fixed charge the parts share it in the cheapest way that their counted states allow, which may leave a hole (h⁺) or an electron (e⁻) to the crystal. At a given Fermi level each has its own stable charge, and electrons come and go at that level. A neutral defect is the lowest of its neutral state and its charged ones with their carriers given to the crystal, at the band's edge or self-trapped. Each charge has the lowest sites, shape and spin that were found for it, so a level may join states on unlike sites. Levels are thermodynamic. Stable charges, structures and unlabelled values are HSE06's. A level at or just beyond an edge is of a localised state, and may lie inside the real gap, above all where HSE06's is too narrow. Another functional's values are for the same charges, from its own valence band, and may lie outside its own gap. They're left out where no such state was obtained in it, or its lowest isn't counted. A state isn't counted if a carrier has over 30% of its weight spread on the far half of the atoms, so shallow, hydrogen-like levels are missing, and such a donor or acceptor shows as charged across the gap. Nor is one in which the host breaks down at an extreme charge, by joining its anions with more holes than the parts bring or by further atoms leaving their sites, though most that have a milder charge's shape do count, as do most pairs with v_O at +2. Such states weren't searched in full. A state's energy is its cell's less the perfect cell's, with its electrons exchanged at the valence band's top and no reservoir for its atoms. Its nearest atoms are in Å from its middle. An atom's moment is the spin in its share of the cell, which can be a neighbour's dangling bond's. A small v is a vacancy.", "notes_with_values_in_HSE06_unless_they_name_another_method": [], "band_gap_eV": {"HSE06": 1.35, "r2SCAN": 0.96}, "binding_energies": {"at_fixed_charge": [{"reaction": "Be_Ga(-1) + Zn_Ga(-1) → Be_Ga–Zn_Ga(-2)", "binding_eV": {"HSE06": -0.29, "r2SCAN": -0.28, "r2SCAN_in_the_large_cell": -0.28}}], "by_fermi_level_in_HSE06": [{"fermi_level": "the valence band's top", "reaction": "Be_Ga(-1) + Zn_Ga(-1) → Be_Ga–Zn_Ga(-2)", "binding_eV": {"HSE06": -0.29}}, {"fermi_level": "mid-gap", "reaction": "Be_Ga(-1) + Zn_Ga(-1) → Be_Ga–Zn_Ga(-2)", "binding_eV": {"HSE06": -0.29}}, {"fermi_level": "the conduction band's bottom", "reaction": "Be_Ga(-1) + Zn_Ga(-1) → Be_Ga–Zn_Ga(-2)", "binding_eV": {"HSE06": -0.29}}], "between_neutral_defects_in_HSE06": {"binding_eV": {"HSE06": -0.29}, "with_their_carriers_in_the_crystal": ["Be_Ga–Zn_Ga(-2)", "Be_Ga(-1)", "Zn_Ga(-1)"]}, "further_apart_in_r2SCAN": {"charge": -2, "about": "Some pairings beyond nearest neighbours, on the nearest pair's kinds of site, each relaxed once at its spin, with no search. A negative energy means that it's bound more strongly.", "pairings": [{"sites_apart_Å": 5.67, "energy_above_the_nearest_pair_eV": {"r2SCAN": -0.08}}]}}, "stable_charges_in_HSE06": [-2], "charge_transition_levels": [], "parts_alone": {"Be_Ga": {"stable_charges_in_HSE06": [-1], "charge_transition_levels": []}, "Zn_Ga": {"stable_charges_in_HSE06": [-1], "charge_transition_levels": []}}, "states": [{"method": "HSE06, with r²SCAN's change to the finer mesh in its energy", "charge": -2, "stable_for_fermi_levels_eV": [0.0, 1.35], "net_spin_μB": 0, "structure": "One Zn lies on a 4-fold site of Ga, with 4 As at 2.43 to 2.46 Å. One Be lies on a 4-fold site of Ga, with 4 As at 2.26 to 2.30 Å. Those two atoms are 3.94 Å apart.", "energy_eV": {"HSE06": 4157.478}, "of_which_Kumagai_Oba_correction_eV": 0.424, "nearest_atoms": ["Zn 0.01 1.39 1.39", "Be -0.01 -1.39 -1.39", "As 1.27 -0.07 -0.08", "As 1.29 -2.72 -2.72", "As -1.36 -2.70 -0.07", "As -1.35 -0.07 -2.70", "As -1.44 0.04 2.84", "As -1.44 2.84 0.03", "As 1.37 2.84 2.83"]}], "search": {"charges_tried": [-4, -3, -2, -1, 0], "r2SCAN_relaxations_in_the_small_cell": 204, "r2SCAN_relaxations_in_the_main_cell": 5, "HSE06_relaxations": 1}, "host_crystal": {"lattice": "relaxed in r²SCAN", "primitive_cell_Å": ["2.8335 -2.8335 0.0000", "-2.8335 0.0000 -2.8333", "2.8335 2.8335 0.0000"], "atoms_Å": ["Ga 0.0000 0.0000 0.0000", "As 1.4167 -1.4167 -1.4167"], "static_permittivity_in_r2SCAN_xx_yy_zz": [13.6, 13.6, 13.6], "supercells": {"small": {"atoms": 64, "nearest_image_Å": 11.3}, "main": {"atoms": 216, "nearest_image_Å": 17.0, "matrix": [[3, 6, 3], [3, 0, 3], [3, 0, -3]], "k_point": [0.23, -0.23, -0.25]}, "large": {"atoms": 440, "nearest_image_Å": 23.7}}}, "run_times": ["search of many r²SCAN relaxations, four at a time, in the small cell, 9 runs (64 atoms): 637 to 1,828 s each on 16 vCPUs (AMD EPYC, Intel Xeon).", "r²SCAN relaxation, in the main cell: 72 s on 32 vCPUs (AMD EPYC).", "r²SCAN relaxation, in the main cell, 6 runs: 7 to 11 s each on one H100.", "HSE06 band edges, in the primitive cell (2 atoms): 15 s on 32 vCPUs (AMD EPYC).", "r²SCAN band edges, in the primitive cell, 2 runs (2 atoms): 6 to 25 s each on 32 vCPUs (AMD EPYC).", "HSE06 relaxation, in the main cell, 2 runs: 16 to 19 s each on one H100.", "r²SCAN single point, in the main cell on 2×2×2 k-points: 273 s on 32 vCPUs (AMD EPYC).", "r²SCAN single point, in the main cell on 2×2×2 k-points, 3 runs: 11 s each on one H100.", "r²SCAN single point, in the main cell: 5 s on one H100.", "r²SCAN relaxation, in the large cell, 2 runs: 14 to 18 s each on one H100."]}